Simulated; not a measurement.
{"formula": "Fe3O4", "space_group": "Fd-3m", "property": "the optical frequencies, with the atoms that move in each", "method": {"name": "lattice dynamics at Γ, starting from the crystal as relaxed in RPBE", "program": "our DFT code", "run_in": "RPBE", "as_run": ["Our DFT code calculated the vibrations at Γ by perturbation theory in RPBE, for the relaxed crystal, in its magnetic order."], "in_general": "The harmonic frequencies at the zone centre of the primitive cell are calculated in the ground state's own method and magnetic order, for a metal or an insulator. They leave out the longitudinal shift, anharmonicity and the rest of the zone, so they can't show that a crystal is stable. Against 15 or more crystals' measurements, r²SCAN's and HSE06's highest frequency was typically 2 or 3% off, more if soft. Our DFT code gives the force constants, or VASP the forces on displaced atoms, from which our own scripts take them. The scripts impose the crystal's symmetry and the acoustic sum rule, and find the modes.", "caveats": ["The ground state's runs didn't search the filling of the open d or f shell, so a state of lower energy, perhaps with a gap, may have been missed."]}, "notes": ["Our DFT code calculated the vibrations at Γ by perturbation theory in RPBE, for the relaxed crystal, in its magnetic order."], "values": {"lowest_optical_vibration_at_Γ_in_cm⁻¹": 130, "highest_vibration_at_Γ_without_the_longitudinal_shift_in_cm⁻¹": 581}, "structure": {"origin_choice": 2, "cell": {"a": 8.482}, "sites": [["Fe", "8a", 0.125, 0.125, 0.125], ["Fe", "16d", 0.5, 0.5, 0.5], ["O", "32e", 0.2545, 0.2545, 0.2545]], "relaxed_in": "RPBE", "starting_structure": "a measured one from the Crystallography Open Database"}, "notes_on_the_results": {"notes": ["Optical vibrations at Γ in cm⁻¹, each with the element that has the largest share of its kinetic energy: 130 (×3, 95% Fe), 158 (×3, 91% Fe), 164 (×2, 100% Fe), 190 (×3, 76% Fe), 234 (×2, 100% O), 253 (×3, 100% O), 273 (98% Fe), 294 (×3, 76% O), 315 (×3, 100% Fe), 326 (×3, 95% O), 391 (×3, 87% O), 410 (×2, 100% O), 486 (×3, 89% O), 502 (×3, 87% O), 576 (100% O), 581 (98% O).", "Each element's frequency in cm⁻¹, if one of its atoms moved in every primitive cell, all in step, with the other atoms held, as a root mean square over sites and directions: Fe 229 and O 383. The root mean square of all the frequencies at Γ, with the three acoustic ones as zero, is 326 cm⁻¹."]}, "run_times": {"this_calculation": ["Our DFT code, RPBE DFPT Γ-point phonons with their ground state (14 atoms, 9×9×9 k-mesh, spin-polarised): 13 min on 16 vCPUs (AMD EPYC)."]}}